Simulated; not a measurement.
{"series": "Nb on W in 2H-WSe₂", "what_changes": "the dopant's concentration, and with it the shape of its ordered array", "about": "These values are gathered from the members' own records, and the series may have further members that aren't given here. A pair of members is compared in the methods that have both. The methods disagree on it if two put it in opposite orders, each by more than any stated margin, and it's otherwise too close to tell if one is within that margin. Signs are counted likewise. A percentage is null where the mean size is within the margin. Agreement between methods doesn't show that they're right.", "quantities": [{"quantity": "free electrons for each dopant, with holes negative", "methods_and_checks": ["Plane-wave PAW calculations in VASP 6.6.1 (our patched build) of ordered supercells with the undoped lattice, on r²SCAN's structures (with rVV10 in a layered host), with no spin–orbit coupling. Our own script unfolds their bands onto the host's."], "members": [{"member": "2% of the W sites (3.2×10²⁰ cm⁻³)", "r²SCAN": -1.0, "TASK": -1.0, "LAK": -1.0}, {"member": "3.12% of the W sites (5.0×10²⁰ cm⁻³)", "r²SCAN": -1.0, "TASK": -1.0, "LAK": -1.0}, {"member": "4.17% of the W sites (6.7×10²⁰ cm⁻³)", "HSE06": -1.0, "r²SCAN": -1.0, "TASK": -1.0, "LAK": -1.0}, {"member": "12.5% of the W sites (2.0×10²¹ cm⁻³)", "HSE06": -1.0, "r²SCAN": -1.0, "TASK": -1.0, "LAK": -1.0}], "agreement": {"margin": 0.15, "all methods": {"on_each_member's_sign": {"agree": 4, "disagree": 0}, "on_each_pair's_order": {"agree": 0, "disagree": 0, "too_close_to_tell": 6}}, "TASK against r²SCAN": {"on_each_member's_sign": {"agree": 4, "disagree": 0}, "on_each_pair's_order": {"agree": 0, "disagree": 0, "too_close_to_tell": 6}, "mean_difference": 0.0, "mean_absolute_difference_as_percent_of_the_mean_size": 0.0, "mean_absolute_difference_in_changes_between_members_as_percent_of_their_mean_size": null}, "LAK against r²SCAN": {"on_each_member's_sign": {"agree": 4, "disagree": 0}, "on_each_pair's_order": {"agree": 0, "disagree": 0, "too_close_to_tell": 6}, "mean_difference": 0.0, "mean_absolute_difference_as_percent_of_the_mean_size": 0.0, "mean_absolute_difference_in_changes_between_members_as_percent_of_their_mean_size": null}, "HSE06 against r²SCAN": {"on_each_member's_sign": {"agree": 2, "disagree": 0}, "on_each_pair's_order": {"agree": 0, "disagree": 0, "too_close_to_tell": 1}, "mean_difference": 0.0, "mean_absolute_difference_as_percent_of_the_mean_size": 0.0, "mean_absolute_difference_in_changes_between_members_as_percent_of_their_mean_size": null}}}, {"quantity": "the change in the gap between the host's band edges, at the undoped lattice, in eV", "methods_and_checks": ["Plane-wave PAW calculations in VASP 6.6.1 (our patched build) of ordered supercells with the undoped lattice, on r²SCAN's structures (with rVV10 in a layered host), with no spin–orbit coupling. Our own script unfolds their bands onto the host's. None of these functionals has the carriers' dynamical screening, which narrows a real doped crystal's gap, and only the hybrid has part of their exchange. The gap's narrowing by carriers missed our check: for Si in β-Ga₂O₃ and Zn in GaAs, HSE06 gave only about 12% of that inferred from measurements, and the meta-GGAs about 5%. For 11 isovalent dopants in tetrahedral hosts and In₂O₃, HSE06's change of gap, with the lattice free, always had the measured sign, and a median error of 0.02 eV, or 18% (15 to 34% in the meta-GGAs). It missed our check on the differences between one host's dopants. The array's shape matters. For 147 dopants in two shapes of cell, scaled to one concentration, r²SCAN's change of gap differed by a median of 0.012 eV (28% of it), and for one in ten by over 0.04 eV, or more than its own size. The edges are the host's own, at Γ and at 0.54 of the way from Γ to K, and each is the mean of any states that the dopant splits, at one k-point of the cell. Its own states, a split-off one or another valley may lie further into the gap."], "members": [{"member": "2% of the W sites (3.2×10²⁰ cm⁻³)", "r²SCAN": -0.023, "TASK": -0.03, "LAK": -0.026}, {"member": "3.12% of the W sites (5.0×10²⁰ cm⁻³)", "r²SCAN": -0.029, "TASK": -0.038, "LAK": -0.034}, {"member": "4.17% of the W sites (6.7×10²⁰ cm⁻³)", "HSE06": -0.072, "r²SCAN": -0.036, "TASK": -0.047, "LAK": -0.042}, {"member": "12.5% of the W sites (2.0×10²¹ cm⁻³)", "HSE06": -0.173, "r²SCAN": -0.086, "TASK": -0.109, "LAK": -0.096}], "agreement": {"margin": 0.01, "all methods": {"on_each_member's_sign": {"agree": 4, "disagree": 0}, "on_each_pair's_order": {"agree": 4, "disagree": 0, "too_close_to_tell": 2}}, "TASK against r²SCAN": {"on_each_member's_sign": {"agree": 4, "disagree": 0}, "on_each_pair's_order": {"agree": 4, "disagree": 0, "too_close_to_tell": 2}, "mean_difference": -0.0125, "mean_absolute_difference_as_percent_of_the_mean_size": 28.7, "mean_absolute_difference_in_changes_between_members_as_percent_of_their_mean_size": 25.5}, "LAK against r²SCAN": {"on_each_member's_sign": {"agree": 4, "disagree": 0}, "on_each_pair's_order": {"agree": 4, "disagree": 0, "too_close_to_tell": 2}, "mean_difference": -0.006, "mean_absolute_difference_as_percent_of_the_mean_size": 13.8, "mean_absolute_difference_in_changes_between_members_as_percent_of_their_mean_size": 11.2}, "HSE06 against r²SCAN": {"on_each_member's_sign": {"agree": 2, "disagree": 0}, "on_each_pair's_order": {"agree": 1, "disagree": 0}, "mean_difference": -0.0615, "mean_absolute_difference_as_percent_of_the_mean_size": 100.8, "mean_absolute_difference_in_changes_between_members_as_percent_of_their_mean_size": 102.0}}}, {"quantity": "the Fermi level's depth into the valence band, in eV", "methods_and_checks": ["Plane-wave PAW calculations in VASP 6.6.1 (our patched build) of ordered supercells with the undoped lattice, on r²SCAN's structures (with rVV10 in a layered host), with no spin–orbit coupling. Our own script unfolds their bands onto the host's. The rise of the absorption edge, or of the Fermi level over the valence edge, missed our check: for 10 donors in oxides and GaN, HSE06's was always above the measured one, by a median of 0.24 eV, or 82%, and the meta-GGAs' by 0.23 to 0.29 eV. It had the right order in 39 of the 41 pairs of one lab's samples that differ by over 0.05 eV. Between two shapes of cell, for 120 donors and acceptors in r²SCAN, the dopant's effect on the Fermi level differed by a median of 0.006 eV (2% of its depth), and for one in ten by over 0.04 eV (9%). Its effect on the mass differed by under 4% of the mass for nine in ten. "], "members": [{"member": "2% of the W sites (3.2×10²⁰ cm⁻³)", "r²SCAN": 0.179, "TASK": 0.186, "LAK": 0.186}, {"member": "3.12% of the W sites (5.0×10²⁰ cm⁻³)", "r²SCAN": 0.227, "TASK": 0.234, "LAK": 0.235}, {"member": "4.17% of the W sites (6.7×10²⁰ cm⁻³)", "HSE06": 0.282, "r²SCAN": 0.265, "TASK": 0.269, "LAK": 0.273}, {"member": "12.5% of the W sites (2.0×10²¹ cm⁻³)"}], "agreement": {"margin": 0.03, "all methods": {"on_each_member's_sign": {"agree": 3, "disagree": 0}, "on_each_pair's_order": {"agree": 3, "disagree": 0}}, "TASK against r²SCAN": {"on_each_member's_sign": {"agree": 3, "disagree": 0}, "on_each_pair's_order": {"agree": 3, "disagree": 0}, "mean_difference": 0.006, "mean_absolute_difference_as_percent_of_the_mean_size": 2.7, "mean_absolute_difference_in_changes_between_members_as_percent_of_their_mean_size": 3.5}, "LAK against r²SCAN": {"on_each_member's_sign": {"agree": 3, "disagree": 0}, "on_each_pair's_order": {"agree": 3, "disagree": 0}, "mean_difference": 0.00767, "mean_absolute_difference_as_percent_of_the_mean_size": 3.4, "mean_absolute_difference_in_changes_between_members_as_percent_of_their_mean_size": 1.2}}}, {"quantity": "the holes' optical mass, in free electron masses", "methods_and_checks": ["Plane-wave PAW calculations in VASP 6.6.1 (our patched build) of ordered supercells with the undoped lattice, on r²SCAN's structures (with rVV10 in a layered host), with no spin–orbit coupling. Our own script unfolds their bands onto the host's. The masses missed our check against measured plasma energies: for 10 pairs of host and dopant, HSE06's median error was 32%, and the meta-GGAs' 19 to 34%. In HSE06, Mo in In₂O₃ got no mass, and counts as a miss. P in Ge was within 1%, Sn in In₂O₃ about 10% too light, C in GaAs 45% too heavy, and Nb in SrTiO₃ 65% too light. Two labs' masses for Al in ZnO themselves differ by a factor of 1.8. Between two shapes of cell, for 120 donors and acceptors in r²SCAN, the dopant's effect on the Fermi level differed by a median of 0.006 eV (2% of its depth), and for one in ten by over 0.04 eV (9%). Its effect on the mass differed by under 4% of the mass for nine in ten."], "members": [{"member": "2% of the W sites (3.2×10²⁰ cm⁻³)", "r²SCAN": 0.878, "TASK": 0.836, "LAK": 0.85}, {"member": "3.12% of the W sites (5.0×10²⁰ cm⁻³)", "r²SCAN": 0.88, "TASK": 0.827, "LAK": 0.835}, {"member": "4.17% of the W sites (6.7×10²⁰ cm⁻³)", "HSE06": 0.756, "r²SCAN": 0.863, "TASK": 0.823, "LAK": 0.832}, {"member": "12.5% of the W sites (2.0×10²¹ cm⁻³)", "HSE06": 0.82, "r²SCAN": 0.942, "TASK": 0.888, "LAK": 0.922}], "agreement": {"margin": 0.07, "all methods": {"on_each_member's_sign": {"agree": 4, "disagree": 0}, "on_each_pair's_order": {"agree": 0, "disagree": 0, "too_close_to_tell": 6}}, "TASK against r²SCAN": {"on_each_member's_sign": {"agree": 4, "disagree": 0}, "on_each_pair's_order": {"agree": 0, "disagree": 0, "too_close_to_tell": 6}, "mean_difference": -0.0473, "mean_absolute_difference_as_percent_of_the_mean_size": 5.3, "mean_absolute_difference_in_changes_between_members_as_percent_of_their_mean_size": null}, "LAK against r²SCAN": {"on_each_member's_sign": {"agree": 4, "disagree": 0}, "on_each_pair's_order": {"agree": 1, "disagree": 0, "too_close_to_tell": 5}, "mean_difference": -0.031, "mean_absolute_difference_as_percent_of_the_mean_size": 3.5, "mean_absolute_difference_in_changes_between_members_as_percent_of_their_mean_size": null}, "HSE06 against r²SCAN": {"on_each_member's_sign": {"agree": 2, "disagree": 0}, "on_each_pair's_order": {"agree": 0, "disagree": 0, "too_close_to_tell": 1}, "mean_difference": -0.114, "mean_absolute_difference_as_percent_of_the_mean_size": 12.7, "mean_absolute_difference_in_changes_between_members_as_percent_of_their_mean_size": 19.0}}}, {"quantity": "the holes' optical mass over that of the undoped host's rigid bands with as many, less one, in %", "methods_and_checks": ["Plane-wave PAW calculations in VASP 6.6.1 (our patched build) of ordered supercells with the undoped lattice, on r²SCAN's structures (with rVV10 in a layered host), with no spin–orbit coupling. Our own script unfolds their bands onto the host's. Between two shapes of cell, for 120 donors and acceptors in r²SCAN, the dopant's effect on the Fermi level differed by a median of 0.006 eV (2% of its depth), and for one in ten by over 0.04 eV (9%). Its effect on the mass differed by under 4% of the mass for nine in ten."], "members": [{"member": "2% of the W sites (3.2×10²⁰ cm⁻³)", "r²SCAN": 3.0, "TASK": 3.0, "LAK": 3.0}, {"member": "3.12% of the W sites (5.0×10²⁰ cm⁻³)", "r²SCAN": 3.0, "TASK": 2.0, "LAK": 3.0}, {"member": "4.17% of the W sites (6.7×10²⁰ cm⁻³)", "HSE06": 0.0, "r²SCAN": 4.0, "TASK": 4.0, "LAK": 4.0}, {"member": "12.5% of the W sites (2.0×10²¹ cm⁻³)", "HSE06": -1.0, "r²SCAN": 5.0, "TASK": 3.0, "LAK": 6.0}], "agreement": {"margin": 8.0, "all methods": {"on_each_member's_sign": {"agree": 0, "disagree": 0, "too_close_to_tell": 4}, "on_each_pair's_order": {"agree": 0, "disagree": 0, "too_close_to_tell": 6}}, "TASK against r²SCAN": {"on_each_member's_sign": {"agree": 0, "disagree": 0, "too_close_to_tell": 4}, "on_each_pair's_order": {"agree": 0, "disagree": 0, "too_close_to_tell": 6}, "mean_difference": -0.75, "mean_absolute_difference_as_percent_of_the_mean_size": null, "mean_absolute_difference_in_changes_between_members_as_percent_of_their_mean_size": null}, "LAK against r²SCAN": {"on_each_member's_sign": {"agree": 0, "disagree": 0, "too_close_to_tell": 4}, "on_each_pair's_order": {"agree": 0, "disagree": 0, "too_close_to_tell": 6}, "mean_difference": 0.25, "mean_absolute_difference_as_percent_of_the_mean_size": null, "mean_absolute_difference_in_changes_between_members_as_percent_of_their_mean_size": null}, "HSE06 against r²SCAN": {"on_each_member's_sign": {"agree": 0, "disagree": 0, "too_close_to_tell": 2}, "on_each_pair's_order": {"agree": 0, "disagree": 0, "too_close_to_tell": 1}, "mean_difference": -5.0, "mean_absolute_difference_as_percent_of_the_mean_size": null, "mean_absolute_difference_in_changes_between_members_as_percent_of_their_mean_size": null}}}, {"quantity": "the change in the gap once the lattice is free, in eV", "methods_and_checks": ["Plane-wave PAW calculations in VASP 6.6.1 (our patched build) of ordered supercells with the undoped lattice, on r²SCAN's structures (with rVV10 in a layered host), with no spin–orbit coupling. Our own script unfolds their bands onto the host's. None of these functionals has the carriers' dynamical screening, which narrows a real doped crystal's gap, and only the hybrid has part of their exchange. The gap's narrowing by carriers missed our check: for Si in β-Ga₂O₃ and Zn in GaAs, HSE06 gave only about 12% of that inferred from measurements, and the meta-GGAs about 5%. For 11 isovalent dopants in tetrahedral hosts and In₂O₃, HSE06's change of gap, with the lattice free, always had the measured sign, and a median error of 0.02 eV, or 18% (15 to 34% in the meta-GGAs). It missed our check on the differences between one host's dopants. The array's shape matters. For 147 dopants in two shapes of cell, scaled to one concentration, r²SCAN's change of gap differed by a median of 0.012 eV (28% of it), and for one in ten by over 0.04 eV, or more than its own size. The edges are the host's own, at Γ and at 0.54 of the way from Γ to K, and each is the mean of any states that the dopant splits, at one k-point of the cell. Its own states, a split-off one or another valley may lie further into the gap. To that is added the undoped host's change of gap, in r²SCAN+rVV10, under the strain that would free the doped cell."], "members": [{"member": "3.12% of the W sites (5.0×10²⁰ cm⁻³)", "r²SCAN": -0.055, "TASK": -0.065, "LAK": -0.06}, {"member": "4.17% of the W sites (6.7×10²⁰ cm⁻³)", "HSE06": -0.103, "r²SCAN": -0.067, "TASK": -0.079, "LAK": -0.074}, {"member": "12.5% of the W sites (2.0×10²¹ cm⁻³)", "HSE06": -0.225, "r²SCAN": -0.138, "TASK": -0.16, "LAK": -0.148}], "agreement": {"margin": 0.01, "all methods": {"on_each_member's_sign": {"agree": 3, "disagree": 0}, "on_each_pair's_order": {"agree": 3, "disagree": 0}}, "TASK against r²SCAN": {"on_each_member's_sign": {"agree": 3, "disagree": 0}, "on_each_pair's_order": {"agree": 3, "disagree": 0}, "mean_difference": -0.0147, "mean_absolute_difference_as_percent_of_the_mean_size": 16.9, "mean_absolute_difference_in_changes_between_members_as_percent_of_their_mean_size": 14.5}, "LAK against r²SCAN": {"on_each_member's_sign": {"agree": 3, "disagree": 0}, "on_each_pair's_order": {"agree": 3, "disagree": 0}, "mean_difference": -0.00733, "mean_absolute_difference_as_percent_of_the_mean_size": 8.5, "mean_absolute_difference_in_changes_between_members_as_percent_of_their_mean_size": 6.0}, "HSE06 against r²SCAN": {"on_each_member's_sign": {"agree": 2, "disagree": 0}, "on_each_pair's_order": {"agree": 1, "disagree": 0}, "mean_difference": -0.0615, "mean_absolute_difference_as_percent_of_the_mean_size": 60.0, "mean_absolute_difference_in_changes_between_members_as_percent_of_their_mean_size": 71.8}}}, {"quantity": "the lattice's mean linear strain over the dopants' density, in Å³", "methods_and_checks": ["r²SCAN+rVV10 in VASP 6.6.1 (our patched build): the stress of an ordered supercell, relaxed at the undoped lattice, over the host's stiffness. Against measured lattices, for 17 dopants in Si, Ge, diamond, GaAs, GaSb and two oxides, the median error in the strain over the dopants' density was 0.25 Å³, or 9%, with every sign right, which passed our check. In those oxides, Nb's in SrTiO₃ was 1% too large, and Sn's in In₂O₃ 37% too small. It has no layered host. "], "members": [{"member": "3.12% of the W sites (5.0×10²⁰ cm⁻³)", "r²SCAN+rVV10": -0.33}, {"member": "4.17% of the W sites (6.7×10²⁰ cm⁻³)", "r²SCAN+rVV10": -0.09}, {"member": "12.5% of the W sites (2.0×10²¹ cm⁻³)", "r²SCAN+rVV10": 0.69}]}, {"quantity": "the strain across c over the dopants' density, in Å³", "methods_and_checks": ["r²SCAN+rVV10 in VASP 6.6.1 (our patched build): the stress of an ordered supercell, relaxed at the undoped lattice, over the host's stiffness. Against measured lattices, for 17 dopants in Si, Ge, diamond, GaAs, GaSb and two oxides, the median error in the strain over the dopants' density was 0.25 Å³, or 9%, with every sign right, which passed our check. In those oxides, Nb's in SrTiO₃ was 1% too large, and Sn's in In₂O₃ 37% too small. It has no layered host. "], "members": [{"member": "3.12% of the W sites (5.0×10²⁰ cm⁻³)", "r²SCAN+rVV10": 4.59}, {"member": "4.17% of the W sites (6.7×10²⁰ cm⁻³)", "r²SCAN+rVV10": 4.36}, {"member": "12.5% of the W sites (2.0×10²¹ cm⁻³)", "r²SCAN+rVV10": 3.39}]}, {"quantity": "the strain along c over the dopants' density, in Å³", "methods_and_checks": ["r²SCAN+rVV10 in VASP 6.6.1 (our patched build): the stress of an ordered supercell, relaxed at the undoped lattice, over the host's stiffness. Against measured lattices, for 17 dopants in Si, Ge, diamond, GaAs, GaSb and two oxides, the median error in the strain over the dopants' density was 0.25 Å³, or 9%, with every sign right, which passed our check. In those oxides, Nb's in SrTiO₃ was 1% too large, and Sn's in In₂O₃ 37% too small. It has no layered host. "], "members": [{"member": "3.12% of the W sites (5.0×10²⁰ cm⁻³)", "r²SCAN+rVV10": -10.18}, {"member": "4.17% of the W sites (6.7×10²⁰ cm⁻³)", "r²SCAN+rVV10": -9.0}, {"member": "12.5% of the W sites (2.0×10²¹ cm⁻³)", "r²SCAN+rVV10": -4.72}]}]}